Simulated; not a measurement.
{"formula": "Sr3LuIrO6", "space_group": "R-3c", "property": "Mössbauer parameters", "of": {"nucleus": "193Ir"}, "method": {"name": "r²SCAN", "program": "dft", "known_error": "These runs use's own PAW data, which differ from the ground state's."}, "notes": ["Spin–orbit coupling is left out, which can move the gradients at and beside Lu and Ir. In our tests it moved some heavy elements' by next to nothing, and Bi's in Bi₂Se₃ by over half.", "The remaining notes are on the crystal's structure and ground state.", "In our tests on compounds of Rh, Ir, Pd, Pt or Au with oxygen or a halogen, the gap in r²SCAN was typically 30 to 50% narrower than HSE06's, which may itself be too wide.", "With spin–orbit coupling a gap in r²SCAN is usually too narrow, so it needn't be nearer the real one than the gap without."], "structure": {"cell": {"a": 9.739, "c": 11.337}, "sites": [["Sr", "18e", 0.369, 0, 0.25], ["Lu", "6a", 0, 0, 0.25], ["Ir", "6b", 0, 0, 0], ["O", "36f", 0.0209, 0.1769, 0.3844]], "relaxed_in": "r²SCAN", "starting_structure": "a guess, made by putting other elements into another crystal's structure, and relaxing or resizing it with learned potentials"}, "values": {"sites": {"Ir": {"isomer_shift_mm_per_s": -1.69, "quadrupole_splitting_mm_per_s": 0.66, "Vzz_1e21_V_per_m2": 4.31, "asymmetry": 0, "Vzz_axis": "along c"}}}, "ground_state": {"method": "r²SCAN", "program": "dft", "energy_above_hull_meV_per_atom": 0, "magnetic_order": "none"}, "notes_on_the_results": {"notes": ["The parameters are for atoms at rest. Velocities are for the γ ray of 73 keV. The splitting has the sign of eQVzz, for the ground level's tabulated quadrupole moment Q of +751 mb (Stone, IAEA, INDC(NDS)-0833, 2021).", "By Löwdin's projections in the DFT code, Ir's d orbitals hold 7.37 electrons, and dxy + dx²−y² − (dxz + dyz)/2 − dz² is +0.19, with z along the axis of Vzz. These counts move charge from anions to cations, so they compare only between sites with like neighbours, and to about 0.03 electron. A positive imbalance makes Vzz more positive, but uneven p orbitals, which aren't counted, often outweigh it.", "The isomer shift is against Ir metal, from the density at the nucleus by a straight line that is fitted to the measured shifts of 7 sites. So few sites make the known error itself unsure, and five of them are complex ions, which we calculated in salts of our own choice."]}, "run_times": {"this_property": ["r²SCAN single point with electric field gradients (22 atoms, 128 k-points): 30 s on 4 vCPUs (Intel Xeon).", "r²SCAN single point (22 atoms, 128 k-points): 49 s on 4 vCPUs (Intel Xeon).", "Together these used 5.3 vCPU-minutes."]}}